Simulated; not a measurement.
{"formula": "Cs8As2Te", "space_group": "Immm", "property": "band gap", "method": {"name": "HSE06, without phonons or spin–orbit coupling, but for the values that name the coupling", "program": "dft", "known_error": "In our tests on 27 semiconductors to which it gave under 1 eV, HSE06 missed the measured gap by 0.2 eV on average."}, "notes": ["HSE06's band edges were sought on its k-mesh, at points where the ground state's bands lie at or near their edges, and where its own levels pointed to a narrower gap. So a place that symmetry doesn't fix is usually taken from those bands, and is only rough.", "The change that spin–orbit coupling makes to the gap is from HSE06 made self-consistent with it.", "Coordinates of k are in the reciprocal axes of the conventional cell."], "values": {"band_gap_eV": 0.97, "gap_type": "indirect", "valence_top_at": "near k = (0.45, 0, 0.93)", "conduction_bottom_at": "Γ", "least_direct_gap_eV": 1.23, "least_direct_gap_at": "Γ", "band_gap_with_spin_orbit_eV": 0.96, "least_direct_gap_with_spin_orbit_eV": 1.2}, "structure": {"cell": {"a": 5.966, "b": 9.212, "c": 18.037}, "sites": [["Cs", "4g", 0, 0.2923, 0], ["Cs", "4i", 0, 0, 0.1663], ["Cs", "8l", 0, 0.2252, 0.3413], ["As", "4j", 0.5, 0, 0.3173], ["Te", "2b", 0, 0.5, 0.5]], "relaxed_in": "r²SCAN+rVV10", "starting_structure": "a calculated one from the Alexandria database"}, "ground_state": {"method": "r²SCAN+rVV10", "program": "dft", "energy_above_hull_meV_per_atom": 0, "band_gap_eV": 0.6, "band_gap_with_spin_orbit_eV": 0.6, "magnetic_order": "none"}, "run_times": {"this_property": ["HSE06 single point with band energies (11 atoms, 45 k-points, bands at 6 k-points): 14 s on 32 vCPUs (AMD EPYC).", "HSE06 single point with band energies (11 atoms, 9 k-points, bands at 1 k-point): 9 s on 16 vCPUs (Intel Xeon).", "HSE06+SOC single point with band energies (11 atoms, 9 k-points, bands at 1 k-point): 42 s on 16 vCPUs (AMD EPYC).", "Together these used 21 vCPU-minutes."]}}